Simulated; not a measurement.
{"subject": "AlAs with S on 3.12% of the As sites (6.8×10²⁰ cm⁻³)", "series": ["Dopants on 3.12% of the As sites of AlAs (6.8×10²⁰ cm⁻³)", "S on As in AlAs"], "host": {"name": "AlAs", "space_group": "F-43m", "conventional_vectors_ang": {"a": [5.679, 0.0, 0.0], "b": [0.0, 0.0, 5.679], "c": [0.0, -5.679, 0.0]}, "about": "Its lattice was relaxed beforehand in our DFT code, with r²SCAN.", "conduction_edge_at": "X", "valence_edge_at": "Γ"}, "cell": {"about": "One neutral dopant in a periodic cell with the undoped lattice, so the dopants form an ordered array, all of them substitutional, with no pairs, clusters or compensating defects. It doesn't show whether so much can be dissolved, or how much of it would be active in a real sample. In particular, one neutral dopant can't form a negative DX centre by taking another's electron.", "formula": "Al32As31S", "nearest_dopants_apart_ang": 11.4, "vectors_ang": [[11.357, 0.0, 0.0], [0.0, 11.357, 0.0], [0.0, 0.0, 11.357]]}, "structure": {"method": "r²SCAN in VASP 6.6.1 (our patched build), on a k-mesh of 3×3×3, through Γ, with our own optimiser. PBEsol first relaxed 6 starts with no symmetry in a cell of 64 atoms: the dopant on its site, with its neighbours moved out or in, with a bond broken in either of two ways, and shaken. r²SCAN then relaxed the lowest few there, each with the symmetry that it nearly had, and the best once more with no symmetry and a bond stretched. A form with less symmetry is taken only if it's lower by about 0.03 eV. In r²SCAN, a dopant whose valence differs from the replaced atom's began with a moment, and unless one is given lost it, or was lower without it. A hybrid's own relaxation, which wasn't run, might trap a carrier that this leaves free.", "site": "As site, beside 4 Al", "point_group": "-43m", "keeps_the_site's_symmetry": true, "dopant's_move_ang": 0.0, "bonds_ang": ["Al 2.471", "Al 2.471", "Al 2.471", "Al 2.471"], "the_replaced_atom's_bonds_ang": ["Al 2.459", "Al 2.459", "Al 2.459", "Al 2.459"], "atoms_near_the_dopant_ang": ["S 0.000 0.000 0.000", "Al -1.427 1.427 1.427", "Al -1.427 -1.427 -1.427", "Al 1.427 1.427 -1.427", "Al 1.427 -1.427 1.427", "As 0.010 -2.825 -2.825", "As 2.825 -0.010 -2.825", "As 2.825 -2.825 -0.010", "As 0.010 2.825 2.825", "As -0.010 2.825 -2.825", "As -0.010 -2.825 2.825", "As 2.825 0.010 2.825", "As 2.825 2.825 0.010", "As -2.825 -0.010 2.825", "As -2.825 0.010 -2.825", "As -2.825 2.825 -0.010", "As -2.825 -2.825 0.010"]}, "lattice_strain": {"method": "r²SCAN in VASP 6.6.1 (our patched build): the doped cell's stress, less the undoped cell's and corrected for the plane waves' cutoff and the forces left on its atoms, over the host's stiffness. This is the strain that would free the cell, to first order, averaged over the dopant's orientations. It includes the free carriers' own effect. The bands below are at the undoped lattice, and the gap's further change is the undoped host's under this strain, in r²SCAN.", "known_error": "Against measured lattices, for 17 dopants in Si, Ge, diamond, GaAs, GaSb and two oxides, the median error in the strain over the dopants' density was 0.25 Å³, or 9%, with every sign right, which passed our check. In those oxides, Nb's in SrTiO₃ was 1% too large, and Sn's in In₂O₃ 37% too small. It has no layered host.", "mean_linear_strain_percent": -0.185, "linear_strain_over_the_dopants'_density_ang3": -2.71, "gap's_further_change_eV": -0.008}, "bands": {"method": "Each method is a self-consistent run in VASP 6.6.1 (our patched build) on the structure above, with a Gaussian smearing of 0.08 eV and no spin–orbit coupling. Our own script unfolds its orbitals by projecting them on the host's Bloch states. A doped cell's band edge is where most of the weight of the host's edge state has gone, so the dopant's own states may lie in the gap beyond it. Where the dopant splits degenerate states, an edge or valley is the mean of those that fold onto one k-point of the cell. Changes are from the same cell with no dopant, and an edge's own shift is against the mean potential at the cores of the host's atoms beyond the dopant's neighbours. A share on an atom is that of the weight within all the atoms' spheres. Carriers count as free where over half of their orbital (or 35%, if that gives a whole number of them) lies on the host's few states nearest the edge, or nearly all on its nearest dozen, and the edge itself holds some. Two filled orbitals that share one such state evenly count as one. The plane waves reach 330 eV, with the PAW files Al_GW, As_GW and S_GW. The undoped host's Fermi surface for that many carriers comes from fine k-meshes of its primitive cell, in the same method, at 0 K, and gives the rigid bands' values. The unfolded band's shift and slope at 2 pairs of k-points then give the values with the dopant, and those with the same carriers in a uniform background in its place. Those points lie away from the array's Bragg planes, on HSE06's surface for the nearest of 0.5, 1, 2 or 3 carriers in the cell. An ordered array also slows an orbital just by mixing in the host's states that it folds nearby, as a random alloy wouldn't. So the slope is divided by that which the same mixture of up to 14 of the nearest would have in the rigid bands. The Fermi level and the edges keep the array's repulsion between those states, except among nearly level ones, whose mean is taken. The optical mass is ne²/ε₀ωp², with ωp unscreened, so a measured plasma edge lies lower by about √ε∞. It has no enhancement by phonons. None of these functionals has the carriers' dynamical screening, which narrows a real doped crystal's gap, and only the hybrid has part of their exchange. The array folds host states near the conduction edge onto each other, and the dopant's self-consistent potential mixes them. The scattering potential is the root-mean-square matrix element between those that first become nearly level, about 0.00 eV from the edge and 1.11 Å⁻¹ apart, times the cell's volume. Where a second band is nearly level at the same wavevector, the mean includes the element with it too, which may be zero by symmetry. In the Born approximation the rate of scattering between them goes as its square. It isn't a mobility, and says nothing of scattering between other states. It's left out where the dopant mixes them strongly with further levels.", "known_error": "The masses missed our check against measured plasma energies: for 10 pairs of host and dopant, HSE06's median error was 32%, and the meta-GGAs' 19 to 34%. In HSE06, Mo in In₂O₃ got no mass, and counts as a miss. P in Ge was within 1%, Sn in In₂O₃ about 10% too light, C in GaAs 45% too heavy, and Nb in SrTiO₃ 65% too light. Two labs' masses for Al in ZnO themselves differ by a factor of 1.8. The rise of the absorption edge, or of the Fermi level over the valence edge, missed our check: for 10 donors in oxides and GaN, HSE06's was always above the measured one, by a median of 0.24 eV, or 82%, and the meta-GGAs' by 0.23 to 0.29 eV. It had the right order in 39 of the 41 pairs of one lab's samples that differ by over 0.05 eV. The gap's narrowing by carriers missed our check: for Si in β-Ga₂O₃ and Zn in GaAs, HSE06 gave only about 12% of that inferred from measurements, and the meta-GGAs about 5%. In our tests on F in ZnO and Al in Si, a cutoff of 620 eV with finer grids moved the meta-GGAs' change of gap, Fermi level and mass by at most 1%. For Al in 54 atoms of Si, a finer k-mesh moved HSE06's by 3%, 1% and under 1%. The array's shape matters. For 147 dopants in two shapes of cell, scaled to one concentration, r²SCAN's change of gap differed by a median of 0.012 eV (28% of it), and for one in ten by over 0.04 eV, or more than its own size. Between two shapes of cell, for 120 donors and acceptors in r²SCAN, the dopant's effect on the Fermi level differed by a median of 0.006 eV (2% of its depth), and for one in ten by over 0.04 eV (9%). Its effect on the mass differed by under 4% of the mass for nine in ten.", "HSE06, a screened hybrid": {"k_mesh": "2×2×2, shifted off Γ", "spin": "It was run without spin.", "outcome": "Each dopant gives 1 free electron to the host's conduction band, or 6.8×10²⁰ cm⁻³.", "undoped_gap_eV": 2.086, "gap_change_eV": -0.008, "conduction_edge": {"shift_eV": -0.065, "weight_kept_percent": 97, "on_the_dopant_percent": 3.2, "split_between": [{"shift_eV": -0.142, "weight_percent": 30}, {"shift_eV": -0.03, "weight_percent": 67}]}, "valence_edge": {"shift_eV": -0.057, "weight_kept_percent": 97, "on_the_dopant_percent": 0.9}, "free_electrons": {"with_the_dopant": {"fermi_level_above_the_conduction_edge_eV": 0.334, "fermi_level_above_the_valence_edge_eV": 2.412, "optical_mass_in_electron_masses": 0.398, "unscreened_plasma_energy_eV": 1.54}, "undoped_in_a_uniform_background": {"gap_change_eV": -0.037, "fermi_level_above_the_conduction_edge_eV": 0.344, "optical_mass_in_electron_masses": 0.391, "unscreened_plasma_energy_eV": 1.55}, "undoped_with_rigid_bands": {"fermi_level_above_the_conduction_edge_eV": 0.337, "optical_mass_in_electron_masses": 0.396, "unscreened_plasma_energy_eV": 1.54, "states_at_the_fermi_level_per_eV_cm3": 3.5e+21}}, "band_at_the_fermi_surface": {"slope_over_the_undoped_band's": 1.0, "at_each_pair_of_k_points": [1.0, 0.99], "with_only_the_seven_nearest_put_down_to_the_array": 1.0, "with_the_array's_own_slowing": 0.97, "weight_kept_percent": 92, "on_the_dopant_percent": 3.9, "mostly_in_its_shell": "s", "on_the_replaced_atom_when_undoped_percent": 1.3}, "scattering_potential_for_electrons_eV_ang3": 54.0}, "r²SCAN, a meta-GGA": {"k_mesh": "6×6×6, shifted off Γ", "spin": "It was run without spin.", "outcome": "Each dopant gives 1 free electron to the host's conduction band, or 6.8×10²⁰ cm⁻³.", "undoped_gap_eV": 1.807, "gap_change_eV": 0.009, "conduction_edge": {"shift_eV": -0.048, "weight_kept_percent": 97, "on_the_dopant_percent": 3.2, "split_between": [{"shift_eV": -0.101, "weight_percent": 30}, {"shift_eV": -0.024, "weight_percent": 66}]}, "valence_edge": {"shift_eV": -0.057, "weight_kept_percent": 97, "on_the_dopant_percent": 0.8}, "free_electrons": {"with_the_dopant": {"fermi_level_above_the_conduction_edge_eV": 0.322, "fermi_level_above_the_valence_edge_eV": 2.138, "optical_mass_in_electron_masses": 0.415, "unscreened_plasma_energy_eV": 1.51}, "undoped_in_a_uniform_background": {"gap_change_eV": -0.01, "fermi_level_above_the_conduction_edge_eV": 0.33, "optical_mass_in_electron_masses": 0.407, "unscreened_plasma_energy_eV": 1.52}, "undoped_with_rigid_bands": {"fermi_level_above_the_conduction_edge_eV": 0.328, "optical_mass_in_electron_masses": 0.408, "unscreened_plasma_energy_eV": 1.52, "states_at_the_fermi_level_per_eV_cm3": 3.6e+21}, "rigid_bands'_change_with_spin_orbit_coupling": {"fermi_level's_depth_eV": 0.0, "optical_mass_percent": 0}}, "band_at_the_fermi_surface": {"slope_over_the_undoped_band's": 0.98, "at_each_pair_of_k_points": [0.98, 0.98], "with_only_the_seven_nearest_put_down_to_the_array": 0.98, "with_the_array's_own_slowing": 0.96, "weight_kept_percent": 93, "on_the_dopant_percent": 3.8, "mostly_in_its_shell": "s", "on_the_replaced_atom_when_undoped_percent": 1.3}, "scattering_potential_for_electrons_eV_ang3": 37.0}, "TASK, a meta-GGA made for band gaps": {"k_mesh": "6×6×6, shifted off Γ", "spin": "It was run without spin.", "outcome": "Each dopant gives 1 free electron to the host's conduction band, or 6.8×10²⁰ cm⁻³.", "undoped_gap_eV": 2.451, "gap_change_eV": -0.027, "conduction_edge": {"shift_eV": -0.085, "weight_kept_percent": 98, "on_the_dopant_percent": 3.0, "split_between": [{"shift_eV": -0.128, "weight_percent": 32}, {"shift_eV": -0.064, "weight_percent": 66}]}, "valence_edge": {"shift_eV": -0.058, "weight_kept_percent": 97, "on_the_dopant_percent": 0.7}, "free_electrons": {"with_the_dopant": {"fermi_level_above_the_conduction_edge_eV": 0.347, "fermi_level_above_the_valence_edge_eV": 2.771, "optical_mass_in_electron_masses": 0.389, "unscreened_plasma_energy_eV": 1.56}, "undoped_in_a_uniform_background": {"gap_change_eV": -0.054, "fermi_level_above_the_conduction_edge_eV": 0.357, "optical_mass_in_electron_masses": 0.381, "unscreened_plasma_energy_eV": 1.57}, "undoped_with_rigid_bands": {"fermi_level_above_the_conduction_edge_eV": 0.351, "optical_mass_in_electron_masses": 0.386, "unscreened_plasma_energy_eV": 1.56, "states_at_the_fermi_level_per_eV_cm3": 3.3e+21}}, "band_at_the_fermi_surface": {"slope_over_the_undoped_band's": 0.99, "at_each_pair_of_k_points": [1.0, 0.99], "with_only_the_seven_nearest_put_down_to_the_array": 0.99, "with_the_array's_own_slowing": 0.97, "weight_kept_percent": 94, "on_the_dopant_percent": 3.7, "mostly_in_its_shell": "s", "on_the_replaced_atom_when_undoped_percent": 1.4}, "scattering_potential_for_electrons_eV_ang3": 32.0}, "LAK, a meta-GGA made for gaps and bonding": {"k_mesh": "6×6×6, shifted off Γ", "spin": "It was run without spin.", "outcome": "Each dopant gives 1 free electron to the host's conduction band, or 6.8×10²⁰ cm⁻³.", "undoped_gap_eV": 2.167, "gap_change_eV": 0.014, "conduction_edge": {"shift_eV": -0.044, "weight_kept_percent": 96, "on_the_dopant_percent": 3.3, "split_between": [{"shift_eV": -0.102, "weight_percent": 30}, {"shift_eV": -0.018, "weight_percent": 66}]}, "valence_edge": {"shift_eV": -0.058, "weight_kept_percent": 97, "on_the_dopant_percent": 0.8}, "free_electrons": {"with_the_dopant": {"fermi_level_above_the_conduction_edge_eV": 0.292, "fermi_level_above_the_valence_edge_eV": 2.473, "optical_mass_in_electron_masses": 0.44, "unscreened_plasma_energy_eV": 1.46}, "undoped_in_a_uniform_background": {"gap_change_eV": -0.002, "fermi_level_above_the_conduction_edge_eV": 0.3, "optical_mass_in_electron_masses": 0.431, "unscreened_plasma_energy_eV": 1.48}, "undoped_with_rigid_bands": {"fermi_level_above_the_conduction_edge_eV": 0.301, "optical_mass_in_electron_masses": 0.431, "unscreened_plasma_energy_eV": 1.48, "states_at_the_fermi_level_per_eV_cm3": 3.9e+21}}, "band_at_the_fermi_surface": {"slope_over_the_undoped_band's": 0.98, "at_each_pair_of_k_points": [0.98, 0.98], "with_only_the_seven_nearest_put_down_to_the_array": 0.98, "with_the_array's_own_slowing": 0.95, "weight_kept_percent": 92, "on_the_dopant_percent": 3.9, "mostly_in_its_shell": "s", "on_the_replaced_atom_when_undoped_percent": 1.3}, "scattering_potential_for_electrons_eV_ang3": 41.0}, "agreement": "The methods agree on the number of free carriers. At the undoped lattice the gap changes by no more than 0.01 eV in HSE06 and r²SCAN, and narrows in TASK, and widens in LAK. Against the rigid bands', the optical mass changes by no more than 8% in HSE06, r²SCAN, TASK and LAK."}, "run_times": ["PBEsol relaxation of a doped cell in VASP, 6 runs (64 atoms): 204 to 479 s each on 8 vCPUs (AMD EPYC, Intel Xeon).", "r²SCAN relaxation of a doped cell in VASP (64 atoms): 319 s on 16 vCPUs (AMD EPYC).", "r²SCAN relaxation of a doped cell in VASP (64 atoms): 984 s on 32 vCPUs (Intel Xeon).", "r²SCAN bands of the doped cell in VASP (64 atoms): 397 s on 16 vCPUs (AMD EPYC).", "r²SCAN stress of the doped cell in VASP (64 atoms): 446 s on 16 vCPUs (AMD EPYC).", "r²SCAN stress of the undoped cell in VASP (64 atoms): 525 s on 16 vCPUs (AMD EPYC).", "r²SCAN bands of the undoped cell in VASP (64 atoms): 433 s on 16 vCPUs (Intel Xeon).", "r²SCAN bands of the undoped cell with carriers in a uniform background in VASP (64 atoms): 374 s on 16 vCPUs (Intel Xeon).", "TASK bands of the doped cell in VASP (64 atoms): 486 s on 16 vCPUs (AMD EPYC).", "TASK bands of the undoped cell in VASP (64 atoms): 399 s on 16 vCPUs (Intel Xeon).", "TASK bands of the undoped cell with carriers in a uniform background in VASP (64 atoms): 516 s on 16 vCPUs (AMD EPYC).", "LAK bands of the doped cell in VASP (64 atoms): 685 s on 16 vCPUs (AMD EPYC).", "LAK bands of the undoped cell in VASP (64 atoms): 520 s on 16 vCPUs (AMD EPYC).", "LAK bands of the undoped cell with carriers in a uniform background in VASP (64 atoms): 448 s on 16 vCPUs (Intel Xeon).", "HSE06 bands of the doped cell in VASP (64 atoms): 833 s on 32 vCPUs (Intel Xeon).", "HSE06 bands of the undoped cell in VASP (64 atoms): 670 s on 32 vCPUs (AMD EPYC).", "HSE06 bands of the undoped cell with carriers in a uniform background in VASP (64 atoms): 707 s on 32 vCPUs (AMD EPYC)."]}